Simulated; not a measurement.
{"formula": "Li2S", "space_group": "Fm-3m", "property": "relaxed structure and ground state", "method": {"name": "LDA", "program": "dft", "in_general": "The crystal is relaxed with density functional theory in a plane-wave PAW code, using LDA, the local density approximation, with spin. DFT starts from a learned potential's guess (PET-MAD or PET-OMat) where that lies near the starting structure, and from the starting structure too where the guess goes far. A few collinear magnetic orders are tried wherever a moment survives, and the relaxation keeps the starting symmetry unless such an order lowers it. All this is at 0 K, for perfectly ordered crystals, without zero-point energy, spin–orbit coupling, a Hubbard U or long-range dispersion forces.", "caveats": ["Its PAW files were made for PBE, and in tests two programs' LDA formation energies typically differed by 0.01 eV per atom, and by 0.02 in oxides."]}, "structure": {"cell": {"a": 5.568}, "sites": [["Li", "8c", 0.25, 0.25, 0.25], ["S", "4a", 0, 0, 0]], "relaxed_in": "LDA", "starting_structure": "a measured one from the Crystallography Open Database", "before_relaxation": {"space_group": "Fm-3m", "cell": {"a": 5.723}, "sites": [["Li", "8c", 0.25, 0.25, 0.25], ["S", "4a", 0, 0, 0]]}}, "values": {"volume_Å3_per_atom": 14.38, "density_g_per_cm3": 1.77, "formation_energy_eV_per_atom": -1.428, "band_gap_eV": 3.12, "least_direct_gap_eV": 4.42, "magnetic_order": "none"}, "measured": ["Measured at an unlisted temperature: a = 5.723 Å (Solid State Ionics, Proc. Symp. A2 Int. Conf. Adv. Mater. 1991, 325, 1992; COD 1539542). The relaxed volume is 7.9% smaller."], "notes_on_the_results": {"notes": ["Relaxed Li₂S: space group Fm-3m, 3 atoms in the primitive cell, 14.38 Å³ per atom, 1.77 g/cm³", "Neighbours: Li has 4 S at 2.41 Å [LiS₄ tetrahedron]. S has 8 Li at 2.41 Å [SLi₈ cube]. The shortest Li–Li distance is 2.78 Å.", "Formation energy: −1.428 eV per atom, from bcc Li (space group Im-3m) and orthorhombic S₈ (space group Fddd).", "Magnetism: no moments survive from a start with parallel spins.", "Band gap (LDA): 3.12 eV, indirect, from Γ to X. The least direct gap is 4.42 eV, at Γ."]}, "run_times": {"this_calculation": ["LDA single point, 2 runs (3 atoms): 3 s (6×6×6 k-mesh, spin-polarised) and 3 s (1,024 k-points) on 4 vCPUs (Intel Xeon).", "LDA relaxation (3 atoms, 6×6×6 k-mesh, 4 steps): 4 s on 4 vCPUs (Intel Xeon).", "LDA single point with band energies, 4 runs (3 atoms, 6×6×6 k-mesh): from 3 s (bands at 68 k-points) to 4 s (bands at 18 k-points) on 4 vCPUs, summing to 13 s.", "Together these used 92 vCPU-seconds."]}}